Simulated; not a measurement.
{"formula": "LiCuVO4", "space_group": "Imma", "property": "lattice thermal conductivity", "of": {"temperature_K": 300}, "method": {"name": "the phonons' Boltzmann equation with three-phonon, four-phonon and isotope scattering but none by spins, and wave-like tunnelling between branches, on forces from r²SCAN", "program": "The DFT code, and phono3py 4.13, with our own scripts for the force constants, the four-phonon rates and the isotopes' scattering", "known_error": "In our test of r²SCAN near 300 K on 44 crystals that are bonded in three dimensions, it lay typically 13% above single crystals' measured values and 50% above polycrystals', and one in ten was off by a factor of 2. None of those was a metal or a magnet, or held hydrogen. Our first tests had four-phonon rates from the quartic constants alone. With this record's method, on r²SCAN's or r²SCAN+rVV10's forces from the DFT code, 68 crystals' conductivities near 300 K lay a median of 12% above their measured values, and missed them by a factor of 1.3 on average. Most of those have no molecular ion."}, "notes": ["The conductivity is a mean over directions, for the perfect lattice as it is at 0 K, whether or not that survives to this temperature.", "The force constants were fitted to the forces in 50 randomly displaced supercells, with Born charges found by perturbation theory with PBEsol+U, on the crystal as relaxed in that, with a U of 7 eV on Cu and 2.4 eV on V.", "The strongest bonds set the cubic forces' share, which says little of a loosely held atom.", "The carriers' medians are weighted by the heat that each mode carries, and that of the free path needn't be the product of the other two. These medians follow whichever modes still carry the heat, so more scattering can raise them.", "The carriers' speed along a direction is only its part that way, and the figures that name no direction are of the mean.", "Branches are counted from the lowest at each wavevector.", "The phonons' mesh has 490 wavevectors, and a listed mode's share of the heat is that of all its equivalent wavevectors together. The modes nearest Γ also stand for the longer waves that the mesh misses, so their shares, and those of the lowest frequencies, depend on the mesh.", "Tunnelling between branches is in the conductivity, and is left out of the shares of the heat and of the medians.", "An element's sites are numbered in the order in which the structure lists them.", "The heat capacity and the diffusivity too are the vibrations' alone.", "Wavevectors q are in the reciprocal axes of the conventional cell.", "The remaining notes are on the crystal's structure and ground state.", "r²SCAN can choose the wrong magnetic order, or give one to a crystal that really has none."], "caution": "The crystal's structure or ground state is in some doubt; see the notes after the results.", "values": {"conductivity_W_per_m_K": 4.6, "conductivity_by_axis_W_per_m_K": {"a": 7.0, "b": 4.9, "c": 1.9}, "isotopically_pure_conductivity_W_per_m_K": 4.7, "conductivity_in_100_nm_grains_W_per_m_K": 3.7, "conductivity_by_axis_within_one_100_nm_grain_W_per_m_K": {"a": 5.5, "b": 4.2, "c": 1.5}, "frequency_below_which_heat_is_carried_in_100_nm_grains_cm-1": {"50%": 119, "90%": 425}, "percent_of_heat_by_the_lowest_three_branches_in_100_nm_grains": 49, "lattice_thermal_diffusivity_mm2_per_s": 1.5, "isochoric_heat_capacity_MJ_per_m3_K": 3.07, "heat_carriers": {"median_free_path_nm": 9.5, "median_speed_km_per_s": 3.3, "median_lifetime_ps": 3.1, "percent_of_heat_capacity_that_carries_half_the_heat": 1.5}, "heat_carriers_along_the_best_direction": {"median_speed_km_per_s": 2.9, "median_lifetime_ps": 3.2, "percent_of_heat_capacity_that_carries_half_the_heat": 0.71}, "heat_carriers_along_the_worst_direction": {"median_speed_km_per_s": 2.3, "median_lifetime_ps": 4.1, "percent_of_heat_capacity_that_carries_half_the_heat": 0.26}, "frequency_below_which_heat_is_carried_cm-1": {"50%": 89, "90%": 392}, "percent_of_heat_by_frequency_cm-1": {"0 to 100": 56, "100 to 200": 23, "200 to 300": 6, "300 to 400": 5, "400 to 500": 4, "500 to 600": 0, "over 600": 5}, "percent_of_heat_by_branch": {"1": 13, "2": 26, "3": 20, "4": 5, "5": 4, "6": 4, "7 to 42": 28}, "modes_that_carry_the_most_heat": [{"branch": 3, "at": "q = (1/7, 0, 0)", "equivalent_wavevectors": 2, "frequency_cm-1": 64, "speed_km_per_s": 7.4, "lifetime_ps": 22, "percent_of_heat": 6.6}, {"branch": 2, "at": "q = (1/7, 1/7, 0)", "equivalent_wavevectors": 4, "frequency_cm-1": 50, "speed_km_per_s": 4.2, "lifetime_ps": 23, "percent_of_heat": 3.7}, {"branch": 3, "at": "q = (1/7, 0, 1/5)", "equivalent_wavevectors": 4, "frequency_cm-1": 75, "speed_km_per_s": 6.6, "lifetime_ps": 8.7, "percent_of_heat": 3.5}, {"branch": 2, "at": "q = (1/7, 1/7, 1/5)", "equivalent_wavevectors": 8, "frequency_cm-1": 57, "speed_km_per_s": 4.0, "lifetime_ps": 12, "percent_of_heat": 3.0}, {"branch": 2, "at": "q = (1/7, 0, 0)", "equivalent_wavevectors": 2, "frequency_cm-1": 32, "speed_km_per_s": 3.7, "lifetime_ps": 37, "percent_of_heat": 2.9}, {"branch": 2, "at": "q = (0, 0, 1/5)", "equivalent_wavevectors": 2, "frequency_cm-1": 27, "speed_km_per_s": 3.5, "lifetime_ps": 46, "percent_of_heat": 2.8}, {"branch": 3, "at": "q = (0, 1/7, 0)", "equivalent_wavevectors": 2, "frequency_cm-1": 58, "speed_km_per_s": 6.7, "lifetime_ps": 8.5, "percent_of_heat": 2.0}, {"branch": 3, "at": "q = (1/7, 1/7, 1/5)", "equivalent_wavevectors": 8, "frequency_cm-1": 89, "speed_km_per_s": 5.7, "lifetime_ps": 3.0, "percent_of_heat": 1.6}], "heat_capacity_weighted_anharmonic_linewidth_percent_of_frequency": 3.2, "cubic_forces_at_classical_thermal_displacements_percent_of_harmonic": 17, "four_phonon_percent_of_heat_carrying_phonons_scattering": 12, "tunnelling_percent_of_conductivity": 11}, "structure": {"cell": {"a": 5.638, "b": 5.739, "c": 8.764}, "sites": [["Li", "4c", 0.25, 0.25, 0.25], ["Cu", "4a", 0, 0, 0], ["V", "4e", 0, 0.25, 0.6164], ["O", "8h", 0, 0.0137, 0.7269], ["O", "8i", 0.2366, 0.25, -0.001]], "relaxed_in": "r²SCAN", "starting_structure": "a measured one from the Crystallography Open Database"}, "ground_state": {"method": "r²SCAN", "program": "dft", "energy_above_hull_meV_per_atom": 5, "magnetic_order": "antiferromagnetic", "kind_of_order_is_decided_in_this_method": false}, "notes_on_the_results": {"notes": ["The isotopes' scattering is by Tamura's formula, with each atom's density of modes from our own sum over 23,809 wavevectors, in place of phono3py's widths.", "The four-phonon rates are our own sum of the golden rule. Beside the quartic constants, their amplitude has the cubic ones in second order, which cancel much of the quartic term where stiff bonds swing.", "Resonances, which the three-phonon rates already count, are subtracted from the four-phonon ones, and a rate that then falls below zero is set to zero.", "The forces are those of the antiferromagnetic state that was calculated, at 0 K. Its spins then have less symmetry than the crystal, so the fit averages the force constants over their domains, and misses the harmonic forces by 1.3%. Heat that the spins carry is left out, and so is their scattering of phonons. That scattering would lower the lattice's part, above all where the spins are disordered. In our test at 300 K, MnF₂, MnO and MnTe, and NiO and Fe₂O₃ with a U, came out at 0.7 to 1.4 times their measured conductivities, but Cr₂O₃ at 3.4 times.", "The conductivity would be 15% higher without four-phonon scattering, and unchanged in the relaxation-time approximation.", "Our own correction for the longest sound waves, which phono3py's mesh samples poorly, gives 12% of the conductivity.", "The grains' walls are taken to scatter every phonon. The conductivity in grains includes 0.50 W/(m K) of tunnelling, which was calculated again with the walls' scattering added to the modes' widths. The values by axis within one grain include tunnelling.", "Tunnelling isn't calculated again for the mean values without four-phonon scattering and with one isotope of each element, but is held at 0.50 W/(m K).", "By the fitted force constants, the lowest optical mode at Γ is 107 cm⁻¹, moving the atoms mostly along c, with 97% of its kinetic energy on Cu; and the lowest mode of the waves that double the cell, at the zone-boundary point q = (0, 0, 1), is 70 cm⁻¹, with 52% of its kinetic energy on Cu, 25% on O (13% on O1 and 12% on O2) and 23% on V. A mode can be low because its atoms are heavy, so these shares needn't show which atom is held most loosely.", "A separate calculation of its harmonic spectrum, by frozen waves, found no imaginary mode at its own wavevectors.", "The remaining notes are on the crystal's structure and ground state.", "Learned potentials relaxed some other structures of this formula and put them higher, and DFT didn't calculate them, so one may still be lower.", "Without a U, the gap in r²SCAN of a compound with moments on an open d shell can be several times too narrow."]}, "run_times": {"this_property": ["Drawing of randomly displaced supercells: 3 s on 4 vCPUs (AMD EPYC).", "r²SCAN single point, 54 runs (spin-polarised): from 22 s (84 atoms, 2×2×2 k-mesh) to 3.0 min (140 atoms, 12 k-points) on 16 vCPUs, summing to 55 min.", "PBEsol+U single point, 2 runs (28 atoms, 32 k-points, spin-polarised): 26 to 27 s each on 4 vCPUs (AMD EPYC).", "PBEsol+U single point (28 atoms, 160 k-points, spin-polarised): 18 s on 16 vCPUs (AMD EPYC).", "PBEsol+U search for the lowest filling of the orbitals (28 atoms, 15 k-points, spin-polarised, light settings): 37 s on 4 vCPUs (AMD EPYC).", "PBEsol+U relaxation (28 atoms, 32 k-points, spin-polarised, 6 steps): 13 s on 16 vCPUs (AMD EPYC).", "PBEsol+U single point with band energies, 2 runs (28 atoms, 160 k-points, spin-polarised): 60 s (bands at 25 k-points) and 61 s (bands at 80 k-points) on 16 vCPUs (Intel Xeon).", "PBEsol+U DFPT permittivity and Born charges with their ground state (28 atoms, 64 k-points, further k-points of its own for the field's response, spin-polarised): 59 s on 16 vCPUs (AMD EPYC).", "phono3py and our own script, phonon Boltzmann transport with three-phonon scattering and randomly sampled four-phonon processes, after a fit of force constants to given forces (14 atoms, 490 three-phonon q-points): 11 min on 16 vCPUs (AMD EPYC).", "Together these used 19 vCPU-hours."]}}